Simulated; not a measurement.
{"formula": "Pd2In2O7", "space_group": "Fd-3m", "property": "Seebeck coefficient against doping and temperature", "of": {"carriers": "holes"}, "method": {"name": "Boltzmann equation at a constant relaxation time, on r²SCAN's bands with spin–orbit coupling", "program": "The DFT code and BoltzTraP2 26.3.1", "known_error": "In our only tests with gaps over 1 eV in r²SCAN, on three oxides and TiCoSb, whose gaps reach 2.2 eV, it fell short of all 14 measured coefficients, typically by a third."}, "notes": ["BoltzTraP2 interpolated the bands from 48 k-points that symmetry leaves distinct, and misses further points near the edges by about 1 meV.", "Each mass is that of one parabolic band with as many holes and the same conductivity or Seebeck coefficient.", "While one sign of carrier conducts, the coefficient depends on how the relaxation time changes with energy, and not on its length. The second set of values has scattering in proportion to the density of states, which in doped crystals missed measurements by more, nearly always falling short, and sometimes had the wrong sign.", "Doping only moves the Fermi level in the static crystal's bands, which is crude at 10²¹ per cm³. Phonon drag and polarons are left out, and whether the crystal can be so doped or so heated isn't calculated.", "The remaining notes are on the crystal's structure and ground state.", "The gap of an oxide of Zn, Cd, In or tetravalent Sn in r²SCAN is often half the real one."], "caution": "Some of these results are doubtful; see the notes after them.", "values": {"net_doping_per_cm3": [1e+18, 1e+19, 1e+20, 1e+21], "seebeck_coefficient_microvolt_per_K": {"300 K": [672, 475, 288, 136], "600 K": [798, 600, 403, 218], "900 K": [854, 655, 458, 264]}, "seebeck_coefficient_with_scattering_by_density_of_states_microvolt_per_K": {"300 K": [550, 354, 175, 68], "600 K": [689, 491, 297, 130], "900 K": [764, 566, 369, 184]}, "conductivity_over_relaxation_time_1e18_per_ohm_m_s": {"300 K": [0.011, 0.11, 1.1, 11], "600 K": [0.0098, 0.098, 0.98, 9.3], "900 K": [0.0081, 0.081, 0.81, 7.8]}, "fermi_level_below_the_valence_band_top_eV": {"300 K": [-0.12, -0.06, 0.0, 0.09], "600 K": [-0.33, -0.21, -0.09, 0.05], "900 K": [-0.56, -0.38, -0.2, -0.01]}, "conductivity_mass_in_electron_masses": {"300 K": [2.5, 2.5, 2.5, 2.6], "600 K": [2.9, 2.9, 2.9, 3.0], "900 K": [3.5, 3.5, 3.5, 3.6]}, "seebeck_mass_in_electron_masses": {"300 K": [4.0, 4.0, 4.3, 5.3], "600 K": [5.3, 5.3, 5.3, 5.6], "900 K": [5.4, 5.4, 5.4, 5.5]}, "highest_power_factor_over_relaxation_time_1e10_W_per_m_K2_s": {"300 K": 20, "600 K": 44, "900 K": 54}, "doping_at_that_power_factor_per_cm3": {"300 K": 1e+21, "600 K": 1e+21, "900 K": 1e+21}, "seebeck_coefficient_at_that_power_factor_microvolt_per_K": {"300 K": 136, "600 K": 218, "900 K": 264}, "gap_of_these_bands_eV": 2.08}, "structure": {"origin_choice": 2, "cell": {"a": 9.943}, "sites": [["Pd", "16c", 0, 0, 0], ["In", "16d", 0.5, 0.5, 0.5], ["O", "8b", 0.375, 0.375, 0.375], ["O", "48f", 0.3413, 0.125, 0.125]], "relaxed_in": "r²SCAN", "starting_structure": "a calculated one from the Alexandria database"}, "ground_state": {"method": "r²SCAN", "program": "dft", "energy_above_hull_meV_per_atom": 0, "magnetic_order": "none"}, "notes_on_the_results": {"notes": ["The bands have a gap of 2.08 eV, against a gap of 2.12 eV without spin–orbit coupling.", "Within 0.3 eV of their top, the valence bands have maxima at Γ (one valley), at Γ (one valley, shared by 2 bands, 0.04 eV lower), at Γ (one valley, 0.09 eV lower) and at Γ (one valley, shared by 2 bands, 0.18 eV lower).", "The highest power factor is sought among the dopings of 10¹⁷ to 10²¹ per cm³ that give the coefficient the carriers' own sign, and leave the Fermi level within 0.5 eV of the gap. At 300, 600 and 900 K it is still rising at one of those limits."]}, "run_times": {"this_property": ["r²SCAN+SOC single point with band energies, 2 runs (22 atoms, 4×4×4 k-mesh): 12 s (bands at 16 k-points) and 20 s (bands at 52 k-points) on 16 vCPUs (AMD EPYC).", "BoltzTraP2, band interpolation and Boltzmann transport (22 atoms, 20 bands, 48 irreducible k-points): 8 s on 4 vCPUs (AMD EPYC).", "BoltzTraP2, band interpolation and search for valleys (22 atoms, 20 bands, 48 irreducible k-points): 3 s on 4 vCPUs (AMD EPYC).", "Together these used 9.3 vCPU-minutes."]}}